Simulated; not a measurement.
{"formula": "Y3IrPt2Sn3", "space_group": "P-62m", "property": "phonon-limited electrical resistivity", "method": {"name": "Harmonic phonons and their coupling to the electrons by linear response in r²SCAN, without spin–orbit coupling, and then the Boltzmann equation, whose result our own script scales to the converged plasma energy", "program": "dft", "known_error": "In our tests it gave 0.35 to 1.6 times the measured resistivities of 37 compounds, and typically 0.85 times."}, "notes": ["The mesh of phonons stands for a supercell 12 Å wide. The electrons' smearing of 0.4 eV, with which the phonons were calculated, can hide a weak charge-density wave. For the sums over the Fermi surface, the phonons and their coupling were interpolated onto a much denser mesh.", "The resistivity that is given without an axis is the inverse of the conductivity's mean over directions, the mean free path is a mean too, and the plasma energy a root mean square.", "Spin–orbit coupling is left out, which may matter with Ir and Pt.", "In our tests on 20 superconductors, λ in r²SCAN was typically 1.5 times the value inferred from experiment."], "caution": "Some of these results are doubtful; see the notes after them.", "structure": {"cell": {"a": 7.458, "c": 4.01}, "sites": [["Y", "3f", 0.4048, 0, 0], ["Ir", "1a", 0, 0, 0], ["Pt", "2d", "1/3", "2/3", 0.5], ["Sn", "3g", 0.7453, 0, 0.5]], "relaxed_in": "r²SCAN", "starting_structure": "a calculated one from the Open Quantum Materials Database"}, "values": {"resistivity_300K_microohm_cm": 21, "resistivity_by_axis_300K_microohm_cm": {"a": 31, "c": 12}, "resistivity_rise_300K_percent_per_K": 0.35, "resistivity_77K_microohm_cm": 3.7, "resistivity_of_8nm_wire_along_best_of_three_axes_300K_microohm_cm": 20, "current_weighted_mean_free_path_300K_nm": 10, "drude_lifetime_300K_fs": 18, "electronic_thermal_conductivity_by_wiedemann_franz_300K_W_per_m_K": 36, "plasma_energy_eV": 3.6, "plasma_energy_by_axis_eV": {"a": 3.1, "c": 4.5}, "root_mean_square_fermi_speed_1e6_m_per_s": 0.53, "states_of_both_spins_at_fermi_level_per_eV_per_atom": 0.38, "electron_phonon_coupling_lambda": 0.22, "transport_electron_phonon_coupling": 0.23, "phonon_energy_below_which_half_of_the_transport_coupling_lies_meV": 14, "phonon_energy_below_which_half_of_the_resistivity_at_77K_lies_meV": 13}, "ground_state": {"method": "r²SCAN", "program": "dft", "energy_above_hull_meV_per_atom": 0, "magnetic_order": "none"}, "notes_on_the_results": {"notes": ["In μΩ cm, the resistivity is 1207 times the transport coupling, λ_tr, over the square of the plasma energy in eV, times 0.97 for how fully 300 K excites the phonons, and times 0.98 for the rest: the current favours the states that scatter least, and the bands change within kT of the Fermi level. The rise with temperature and the value at 77 K are by Ziman's formula, which at 77 K lay 10 to 80% above the full Boltzmann equation in our tests.", "The wire is a square one along c, the best of three directions at right angles, whose walls scatter every electron diffusely. Wires in other directions may differ: in our two tests on cubic metals, they gave up to 7% more in NiAl, and about twice as much in ReO₃.", "The mean free path isn't scaled to the converged plasma energy, and its convergence with the mesh for the Fermi surface wasn't checked. With an eighth of the points on the mesh for the Fermi surface, the resistivity comes out within 1%, and the wire's differs by under 1%. The full mesh's density of states is within 3% of the converged one. The phonons' own mesh wasn't refined. At q = (0, 0, 0.5) and q = (0.5, 0, 0.5) in the reciprocal axes of the cell that is given, where a distortion would double the primitive cell, the phonons are merely interpolated, so an instability there could be missed."]}, "run_times": {"this_property": ["r²SCAN single point, 2 runs (9 atoms): 10 s (54 k-points) and 32 s (637 k-points) on 4 vCPUs (Intel Xeon).", "r²SCAN relaxation (9 atoms, 225 k-points, 8 steps): 59 s on 4 vCPUs (Intel Xeon).", "r²SCAN relaxation (9 atoms, 637 k-points, 7 steps): 24 s on 16 vCPUs (Intel Xeon).", "r²SCAN DFPT electron–phonon coupling with its ground state, Boltzmann resistivity and Eliashberg equations (9 atoms, 324 k-points, 12-point q-mesh, 6,144-point fine k- and q-mesh): 18 min on 60 vCPUs (Intel Xeon).", "Together these used 18 vCPU-hours."]}}